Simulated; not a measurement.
{"formula": "MgHgZn2Se4", "space_group": "I-42m", "property": "point defect", "of": {"defect": "Li on Zn's site"}, "method": {"name": "r²SCAN+rVV10 supercell at one k-point, searched from several starting structures in PBEsol, corrected for its size, and set against HSE06's band edges", "program": "VASP 6.6.1, with our DFT code for the band edges and the permittivity, and pydefect 0.10.1 for the correction", "known_error": "Twenty-four acceptors' levels were 0.26 eV from measured ones on average, and mostly too deep, and localised holes were up to 0.8 eV too deep; formation energies were 0.5 eV off for Schottky and Frenkel pairs, nearly all in halides, and a like calculation of neutral oxygen vacancies was 0.8 eV off."}, "notes": ["Charges from +3 to −1 were calculated, in a supercell of 48 atoms whose images lie 10.9 Å apart. There, at one mean-value k-point, away from Γ, VASP relaxed 14 defect structures with PBEsol, and then, with r²SCAN+rVV10, the best at each charge that the defect held. A relaxation stops, often at its first step in the second functional, once it is predicted to gain under 4 meV more in the first or 8 meV in the second, and that gain is counted. One that runs out of steps may have up to 50 meV left. The size correction (after Kumagai and Oba) uses a static permittivity of 10.7 to 10.8 by axis.", "Only the nearest neighbours are listed, so longer bonds may be left out.", "The remaining notes are on the crystal's structure and ground state.", "The gap in r²SCAN+rVV10 is typically 20 to 30% too narrow, by our tests.", "With spin–orbit coupling a gap in r²SCAN+rVV10 is usually too narrow, so it needn't be nearer the real one than the gap without."], "caution": "Some of these results are doubtful; see the notes after them.", "values": {"host_band_gap_eV": 1.98, "stable_charges": [0, -1], "further_charges_may_be_stable": true, "transition_levels": [{"charges": "0/-1", "above_valence_band_eV": 0.21, "below_conduction_band_eV": 1.77}], "formation_energy_with_fermi_level_at_valence_band_top_eV": {"+1": 1.22, "0": 0.96, "-1": 1.17}, "formation_energy_with_fermi_level_in_mid_gap_eV": 0.18, "growth_for_these_energies": {"favours_the_defect": "most", "chemical_potentials_from_elements_at_0_K_eV": {"Li": -2.1, "Zn": -1.59}, "in_equilibrium_with": ["the phases into which the crystal would decompose, in its place", "solid MgSe from the Materials Project", "solid ZnSe from the Materials Project", "solid Li₂Se from the Materials Project", "solid MgSe₂ from the Materials Project"]}, "unpaired_electrons": {"0": 1, "-1": 0}}, "structure": {"cell": {"a": 5.789, "c": 11.845}, "sites": [["Mg", "2a", 0, 0, 0], ["Hg", "2b", 0, 0, 0.5], ["Zn", "4d", 0, 0.5, 0.25], ["Se", "8i", 0.2421, 0.2421, 0.1352]], "relaxed_in": "r²SCAN+rVV10", "starting_structure": "a calculated one from the Alexandria database"}, "ground_state": {"method": "r²SCAN+rVV10", "program": "our DFT code", "energy_above_hull_meV_per_atom": 29, "magnetic_order": "none"}, "notes_on_the_results": {"notes": ["Aligned by the mean electrostatic potential, HSE06's valence-band top lies 0.30 eV below r²SCAN+rVV10's, and its conduction-band bottom 0.23 eV above r²SCAN+rVV10's, whose gap is 1.44 eV with the supercell's settings. These values leave out spin–orbit coupling, which narrows the ground state's gap by 0.11 eV. Unless it is said below, a deep level stays put while those edges move, so its depth changes by that edge's shift.", "At the level (0/−1) the hole is localised on and around one Se (one with 1 Hg, 1 Li, 1 Mg and 1 Zn neighbours), though it is at the point of spreading. Its energy is taken from the orbital that it empties, in the distorted cell with that orbital filled, since r²SCAN would spread it out, and moves with the valence-band top from r²SCAN to HSE06. In our tests holes that spread this far over their neighbours came out 0.2 to 0.3 eV too deep in a cell of the usual size. So this acceptor may really be shallow. It isn't known whether the defect can turn positive, since no starting structure put a second hole into the first one's distortion.", "At a charge of −1, it has 4 Se at 2.49 Å, where Zn had 4 Se at 2.46 Å. At a charge of 0 the defect has the localised hole. 34% of its orbital is on one Se, with 23% in all on two more Se and 7% on one Hg nearby. The first Se's bond to Zn, of 2.41 Å, hardly changes, its bond to Mg, of 2.50 Å, lengthens by 0.04 Å, its bond to Li, of 2.50 Å, lengthens by 0.10 Å, and its bond to Hg, of 2.61 Å, lengthens by 0.30 Å.", "At a charge of +1 it or the atoms near it can rearrange, but the best such structure that was found misses being stable by 0.26 eV where it comes nearest: it has 4 Se at 2.38 to 2.54 Å, where Zn had 4 Se at 2.46 Å, and lies 0.6 Å off the site, and 2 Se atoms have moved 0.8 Å off their sites, and two Se have formed a bond of 2.44 Å.", "These energies put the crystal 29 meV per atom above its competing phases of other formulas, which is within the functional's error, so it is taken as level with them, which narrows the chemical potentials' range or fixes them.", "The following capture's numbers are only for information, and aren't settled, since the carrier is loosely trapped, and in GaN such a one's emission came out 0.8 eV too low. At a charge of 0 the defect can capture an electron from the conduction-band bottom, which frees 1.77 eV. The atoms then move, by 4.4 amu^½ Å in mass-weighted distance, and give 0.47 eV to phonons, so the emission peaks at 1.30 eV. Of that relaxation, 0.13 eV is the correction for the cell's size, mostly for the ions' polarisation beyond it. The motion and its forces are only those within the cell. By the forces that set off that motion, the phonons' mean energy is 23 meV, and so the Huang–Rhys factor is 20. That makes the band 0.24 eV wide at half its height in the cold, and 0.38 eV at 300 K. The two states' parabolas cross 0.90 eV up, which is the classical barrier to capture without light. Any error in HSE06's gap passes into these energies.", "With the Fermi level less than 0.81 eV below the conduction-band bottom its energy is below zero, so it would form until it had pushed the Fermi level back."]}, "run_times": {"this_property": ["Our DFT code, r²SCAN single point, 2 runs (8 atoms): 5 s (75 k-points) and 17 s (200 k-points) on 4 vCPUs (AMD EPYC).", "Our DFT code, r²SCAN single point with band energies, 2 runs (8 atoms, 75 k-points): 11 s (bands at 3 k-points) and 13 s (bands at 49 k-points) on 4 vCPUs (AMD EPYC).", "Our DFT code, HSE06 single point (8 atoms, 75 k-points): 39 s on 16 vCPUs (AMD EPYC).", "Our DFT code, r²SCAN single point with band energies (8 atoms, 5×5×5 k-mesh, bands at 4 k-points): 11 s on 4 vCPUs (AMD EPYC).", "Our DFT code, r²SCAN DFPT Γ-point phonons, permittivity and Born charges with their ground state (8 atoms, 147 k-points, further k-points of its own for the field's response): 54 s on 16 vCPUs (AMD EPYC).", "pydefect, finite-size charge corrections, 18 runs: 2 to 4 s each on 4 vCPUs (AMD EPYC), summing to 58 s.", "Its runs, timed or not, include those on the perfect crystal, and any on an element, but not those behind its hull of competing phases."]}}